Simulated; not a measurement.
{"formula": "BaSeS2", "space_group": "P-42_1m", "property": "Bader charges", "method": {"name": "r²SCAN+rVV10, with Bader's analysis of the density", "program": "our DFT code", "known_error": "In our tests on over 100 crystals, our DFT code's and VASP's mean charges of an element differed by 0.01 e in the median, and by about 0.3 e at most, in perchlorates, where our DFT code's match a calculation with all the electrons."}, "notes": ["A Bader charge is not an oxidation state: in a salt it's usually smaller, and in an alloy it also counts how the atoms share the space.", "Our own script averages the atoms' charges, and gives any maximum of the density on a bond between two like atoms of a non-metal or metalloid to those atoms.", "The remaining notes are on the crystal's structure and ground state.", "The gap in r²SCAN+rVV10 is typically 20 to 30% too narrow, by our tests."], "structure": {"cell": {"a": 7.051, "c": 4.088}, "sites": [["Ba", "2a", 0, 0, 0], ["Se", "2c", 0, 0.5, 0.1783], ["S", "4e", 0.1855, 0.6855, 0.4838]], "relaxed_in": "r²SCAN+rVV10", "starting_structure": "a calculated one from the Open Quantum Materials Database"}, "values": {"mean_charges_e": {"Ba": 1.48, "Se": 0.08, "S": -0.78}, "mean_basin_volumes_Å3": {"Ba": 25.2, "Se": 24.0, "S": 26.2}}, "ground_state": {"method": "r²SCAN+rVV10", "program": "our DFT code", "energy_above_hull_meV_per_atom": 0, "magnetic_order": "none"}, "run_times": {"this_property": ["Our DFT code, r²SCAN+rVV10 single point with Bader charges (8 atoms, 180 k-points): 15 s on 4 vCPUs (AMD EPYC)."]}}